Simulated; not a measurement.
{"formula": "ScMgIr2Ga2", "space_group": "P-3m1", "property": "electric field gradients and quadrupole couplings", "method": {"name": "r²SCAN", "program": "dft", "known_error": "These runs use's own PAW data, which differ from the ground state's."}, "notes": ["The gradients are for atoms at rest. Vzz is the tensor's principal value of largest size. A coupling is the size of eQVzz/h, for the isotope's tabulated quadrupole moment Q (Stone, IAEA, INDC(NDS)-0833, 2021).", "Spin–orbit coupling is left out, which can move the gradients at and beside Ir. In our tests it moved some heavy elements' by next to nothing, and Bi's in Bi₂Se₃ by over half."], "caution": "Some of these results are doubtful; see the notes after them.", "values": {"sites": {"Sc": {"Vzz_1e21_V_per_m2": -0.62, "asymmetry": 0.0, "isotope": "45Sc", "quadrupole_coupling_size_MHz": 3.31, "highest_NQR_line_MHz": 0.709}, "Mg": {"Vzz_1e21_V_per_m2": 1.35, "asymmetry": 0.0, "isotope": "25Mg", "quadrupole_coupling_size_MHz": 6.48, "highest_NQR_line_MHz": 1.94}, "Ir": {"Vzz_1e21_V_per_m2": 18.8, "asymmetry": 0.0, "Vzz_axis": "along c (towards a neighbouring Ga)", "isotope": "191Ir", "quadrupole_coupling_size_MHz": 371, "highest_NQR_line_MHz": 186}, "Ga": {"Vzz_1e21_V_per_m2": 8.8, "asymmetry": 0.0, "isotope": "69Ga", "quadrupole_coupling_size_MHz": 36.4, "highest_NQR_line_MHz": 18.2}}}, "structure": {"cell": {"a": 4.341, "c": 5.797}, "sites": [["Sc", "1a", 0, 0, 0], ["Mg", "1b", 0, 0, 0.5], ["Ir", "2d", "1/3", "2/3", 0.299], ["Ga", "2d", "1/3", "2/3", 0.7613]], "relaxed_in": "r²SCAN", "starting_structure": "a calculated one from the Alexandria database"}, "ground_state": {"method": "r²SCAN", "program": "dft", "energy_above_hull_meV_per_atom": 65, "magnetic_order": "none"}, "notes_on_the_results": {"notes": ["By Löwdin's projections in the DFT code, Ir's d orbitals hold 8.27 electrons, and dxy + dx²−y² − (dxz + dyz)/2 − dz² is +0.08, with z along the axis of Vzz. These counts move charge from anions to cations, so they compare only between sites with like neighbours, and to about 0.03 electron. A positive imbalance makes Vzz more positive, but uneven p orbitals, which aren't counted, often outweigh it.", "The gradient at Ir is less sure than the known error says.", "At Sc, Mg and Ga, a coarser mesh of k-points may change the gradient by up to a quarter, or by 0.04 × 10²¹ V/m² where it is small."]}, "run_times": {"this_property": ["r²SCAN single point with electric field gradients (6 atoms, 4,500 k-points): 75 s on 4 vCPUs (Intel Xeon).", "r²SCAN single point with electric field gradients on a coarser k-mesh as a check (6 atoms, 2,304 k-points): 21 s on 4 vCPUs (Intel Xeon).", "r²SCAN single point (6 atoms, 972 k-points): 14 s on 4 vCPUs (AMD EPYC).", "Together these used 7.3 vCPU-minutes."]}}